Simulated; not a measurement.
{"formula": "Zr2PdGa2", "space_group": "P4/mbm", "property": "Bader charges", "method": {"name": "r²SCAN, with Bader's analysis of the density", "program": "our DFT code", "known_error": "In our tests on over 100 crystals, our DFT code's and VASP's mean charges of an element differed by 0.01 e in the median, and by about 0.3 e at most, in perchlorates, where our DFT code's match a calculation with all the electrons."}, "notes": ["A Bader charge is not an oxidation state: in a salt it's usually smaller, and in an alloy it also counts how the atoms share the space.", "Our own script averages the atoms' charges, and gives any maximum of the density on a bond between two like atoms of a non-metal or metalloid to those atoms.", "Electrons between the atoms, as in an electride, count as an atom's unless the density has a maximum there."], "values": {"mean_charges_e": {"Zr": 1.42, "Pd": -1.21, "Ga": -0.81}, "mean_basin_volumes_Å3": {"Zr": 15.6, "Pd": 22.6, "Ga": 18.0}}, "structure": {"cell": {"a": 6.565, "c": 4.174}, "sites": [["Zr", "4g", 0.1703, 0.6703, 0], ["Pd", "2b", 0, 0, 0.5], ["Ga", "4h", 0.3637, 0.8637, 0.5]], "relaxed_in": "r²SCAN", "starting_structure": "a calculated one from the Alexandria database"}, "ground_state": {"method": "r²SCAN", "program": "our DFT code", "energy_above_hull_meV_per_atom": 12, "magnetic_order": "none"}, "run_times": {"this_property": ["Our DFT code, r²SCAN single point with Bader charges (10 atoms, 504 k-points): 31 s on 4 vCPUs (AMD EPYC)."]}}